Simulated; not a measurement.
{"formula": "CdAlCl4", "space_group": "P-1", "property": "band gap under pressure", "method": {"name": "r²SCAN+rVV10, from cells of slightly less and more volume with the shape and atoms relaxed, at 0 K", "program": "dft", "known_error": "In our tests of r²SCAN on nine mostly stiff crystals without moments, the gap's dE/d ln V was on average 1.0 eV from the measured one and its dE/dP 7 meV per GPa, though a soft crystal's error per GPa can be many times that."}, "notes": ["Its molecules, chains or layers are only weakly bound to one another, so the modulus, and any slope per GPa, is rough.", "The remaining notes are on the crystal's structure and ground state.", "The gap of a halide in r²SCAN+rVV10 is typically 25 to 35% too narrow, by our tests."], "caution": "Some of these results are doubtful; see the notes after them.", "structure": {"cell": {"a": 6.383, "b": 6.413, "c": 9.267, "alpha": 76.61, "beta": 83.77, "gamma": 60.19}, "sites": [["Cd", "2i", 0.0101, 0.0444, 0.356], ["Al", "2i", 0.3345, 0.4158, 0.2578], ["Cl", "2i", 0.028, 0.7682, 0.1715], ["Cl", "2i", 0.3171, 0.1411, 0.1688], ["Cl", "2i", 0.3334, 0.3343, 0.4923], ["Cl", "2i", 0.3417, 0.5701, 0.8249]], "relaxed_in": "r²SCAN+rVV10", "starting_structure": "a calculated one from the Materials Project"}, "values": {"gap_slope_with_pressure_meV_per_GPa": -12.7, "gap_slope_with_log_volume_eV": 0.14, "least_direct_gap_slope_with_log_volume_eV": -0.39, "hydrostatic_bulk_modulus_GPa": 11.1}, "ground_state": {"method": "r²SCAN+rVV10", "program": "dft", "energy_above_hull_meV_per_atom": 12, "band_gap_eV": 3.33, "magnetic_order": "none"}, "notes_on_the_results": {"notes": ["With 2% less and more volume (steps of 0.02 in ln V), and the shape and atoms relaxed, the pressure changes by +0.24 and −0.20 GPa, which is a bulk modulus of 11.1 GPa. Each 1% of volume changes a by 0.36%, b by 0.33% and c by 0.33%, and the angles too.", "The r²SCAN+rVV10 gap changes by −1 meV when squeezed and by +4 meV when stretched, so dE/d ln V is 0.14 eV and dE/dP is −12.7 meV per GPa. The two sides differ, so that slope is rough.", "The least direct gap changes by +10 meV when squeezed and by −6 meV when stretched, so its dE/d ln V is −0.39 eV and its dE/dP is 35.4 meV per GPa.", "A slope of under 1 eV in the volume is within the method's error, so even its sign is unsure."]}, "run_times": {"this_property": ["r²SCAN+rVV10 relaxation in a fixed cell, 9 runs (12 atoms, 144 k-points): from 11 s (1 step) to 37 s (3 steps) on 16 vCPUs (AMD EPYC), summing to 3.8 min.", "r²SCAN+rVV10 single point with band energies, 3 runs (12 atoms, bands at 95 k-points): from 11 s (40 k-points) to 11 s (32 k-points) on 16 vCPUs (AMD EPYC), summing to 33 s.", "Together these used 70 vCPU-minutes."]}}